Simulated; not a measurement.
{"formula": "CaMg12", "space_group": "I4/mmm", "property": "electric field gradients and quadrupole couplings", "method": {"name": "r²SCAN", "program": "dft", "known_error": "In our tests on 74 crystals, 83 quadrupole couplings of various elements lay typically 10% from the measured ones, and within 25% four times in five, though small ones can be far off."}, "notes": ["The gradients are for atoms at rest. Vzz is the tensor's principal value of largest size. A coupling is the size of eQVzz/h, for the isotope's tabulated quadrupole moment Q (Stone, IAEA, INDC(NDS)-0833, 2021). A site's number counts its element's sites in the structure's order."], "caution": "Some of these results are doubtful; see the notes after them.", "structure": {"cell": {"a": 10.355, "c": 5.9}, "sites": [["Ca", "2a", 0, 0, 0], ["Mg", "8f", 0.25, 0.25, 0.25], ["Mg", "8i", 0.3531, 0, 0], ["Mg", "8j", 0.2853, 0.5, 0]], "relaxed_in": "r²SCAN", "starting_structure": "a calculated one, made by putting other elements into a structure from the Materials Project or the Crystallography Open Database and relaxing it with the learned potential PET-OMat"}, "values": {"sites": {"Ca": {"Vzz_1e21_V_per_m2": null}, "Mg1": {"Vzz_1e21_V_per_m2": -0.54, "asymmetry": 0.1, "Vzz_axis": "at 30° to its shortest bond (to Mg)", "isotope": "25Mg", "quadrupole_coupling_size_MHz": 2.58, "highest_NQR_line_MHz": 0.771}, "Mg2": {"Vzz_1e21_V_per_m2": 0.31, "asymmetry": 0.62, "Vzz_axis": "along c", "isotope": "25Mg", "quadrupole_coupling_size_MHz": 1.51, "highest_NQR_line_MHz": 0.427}, "Mg3": {"Vzz_1e21_V_per_m2": -0.65, "asymmetry": 0.68, "Vzz_axis": "at right angles to c", "isotope": "25Mg", "quadrupole_coupling_size_MHz": 3.14, "highest_NQR_line_MHz": 0.877}}}, "ground_state": {"method": "r²SCAN", "program": "dft", "energy_above_hull_meV_per_atom": 14, "magnetic_order": "none"}, "notes_on_the_results": {"notes": ["In 10²¹ V/m², Vzz comes out as +0.02 (asymmetry 0.00) at Ca. That isn't given as a value, since it changes much with the k-points."]}, "run_times": {"this_property": ["r²SCAN single point with electric field gradients (13 atoms, 648 k-points): 10 s on 16 vCPUs (AMD EPYC).", "r²SCAN single point with electric field gradients (13 atoms, 320 k-points): 16 s on 4 vCPUs (AMD EPYC).", "Together these used 3.7 vCPU-minutes."]}}